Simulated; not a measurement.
{"formula": "ZrGeTe3", "space_group": "Pnma", "property": "orbital make-up of the electronic states", "method": {"name": "r²SCAN+rVV10, with Löwdin's projections of the states", "program": "our DFT code", "known_error": "In our tests on 61 crystals, our DFT code and VASP agreed within 0.05 eV on a centre and 1 point on a share nine times in ten, but another choice of orbitals often changes a share by 10 to 60% of itself, and typically moves a centre by 0.1 eV, or by 0.3 for an early metal's d and 0.7 for a metal's p."}, "notes": ["Our DFT code projects the states on free atoms' orbitals, made orthogonal by Löwdin's method, and our own script averages over energy, so counts and shares are approximate.", "A shell's centre is the mean energy of the middle 80% of its filled states, over all its element's atoms, and its marks are the means around their 10% and 90% points. Its count includes its share of the bonds, so a formally empty shell has one too.", "Energies are from the valence-band top, and states are counted down to −17 eV. A shell may have gaps between its marks, so its centre is a mean and needn't be a level. Weight in a distant band can pull a mark far out, and the centre too.", "The shares of the highest filled and the lowest empty state are means over any states that are degenerate with them. Those within 0.3 eV can differ, since a flatter band nearby can outweigh that state.", "The rest of the states lies in shells that aren't named, such as most elements' outer s, or in no orbital, as between the atoms. Most metals' empty p shells aren't projected on, so their neighbours' counts and shares take in part of that weight.", "These states are calculated without spin–orbit coupling, which would split Te 5p, and could mix or swap the make-up of the band edges.", "The remaining notes are on the crystal's structure and ground state.", "The ground state's band edges weren't searched for again with spin–orbit coupling, so its gap with that may be too wide. The ground state's two gaps alone don't show whether spin–orbit coupling has inverted the bands.", "With spin–orbit coupling a gap in r²SCAN+rVV10 is usually too narrow, unless the bands are inverted, so it needn't be nearer the real one than the gap without."], "caution": "The crystal's structure or ground state is in some doubt; see the notes after the results.", "values": {"filled_shells": {"Zr 4d": {"electrons_per_atom": 2.8, "centre_eV": -2.87, "lower_mark_eV": null, "upper_mark_eV": -1.3}, "Ge 4s": {"electrons_per_atom": 1.8, "centre_eV": -7.5, "lower_mark_eV": -11.9, "upper_mark_eV": -1.7}, "Ge 4p": {"electrons_per_atom": 2.2, "centre_eV": null, "lower_mark_eV": null, "upper_mark_eV": -1.4}, "Te 5s": {"electrons_per_atom": 1.8, "centre_eV": -11.24, "lower_mark_eV": -12.3, "upper_mark_eV": -7.6}, "Te 5p": {"electrons_per_atom": 4.3, "centre_eV": -2.78, "lower_mark_eV": -4.9, "upper_mark_eV": -1.1}}, "shares_within_0.3_eV_of_the_valence_band_top_percent": {"Te 5p": 71, "Zr 4d": 14, "Ge 4s": 7, "Ge 4p": 5, "Te 5s": 1, "the rest": 2}, "shares_within_0.3_eV_of_the_conduction_band_bottom_percent": {"Zr 4d": 65, "Te 5p": 25, "Ge 4s": 2, "Ge 4p": 1, "Te 5s": 1, "the rest": 5}, "shares_of_the_highest_filled_state_percent": {"Te 5p": 82, "Ge 4p": 8, "Zr 4d": 5, "Ge 4s": 3, "Te 5s": 1, "the rest": 2}, "shares_of_the_lowest_empty_state_percent": {"Zr 4d": 70, "Te 5p": 18, "Ge 4s": 3, "Te 5s": 1, "the rest": 7}}, "structure": {"cell": {"a": 10.487, "b": 4.021, "c": 15.074}, "sites": [["Zr", "4c", 0.1566, 0.25, 0.0412], ["Ge", "4c", 0.0692, 0.25, 0.6393], ["Te", "4c", 0.0077, 0.25, 0.8802], ["Te", "4c", 0.1697, 0.25, 0.4696], ["Te", "4c", 0.2842, 0.25, 0.2113]], "relaxed_in": "r²SCAN+rVV10", "starting_structure": "a calculated one from the Alexandria database"}, "ground_state": {"method": "r²SCAN+rVV10", "program": "our DFT code", "energy_above_hull_meV_per_atom": 57, "magnetic_order": "none"}, "notes_on_the_results": {"notes": ["Part of Ge 4p lies far down, among the s bands, which pull its lower mark down to −10.2 eV, and can pull its centre too, which comes out at −3.65 eV, so neither is given as a value.", "Part of Zr 4d lies far down, among the s bands, which pull its lower mark down to −7.7 eV, so that isn't given as a value.", "The remaining notes are on the crystal's structure and ground state.", "In r²SCAN+rVV10, a gap as narrow as this crystal's is often half the real one, or less."]}, "run_times": {"this_property": ["Our DFT code, r²SCAN+rVV10 single point with density of states (20 atoms, 63 k-points, 336-point k-mesh for the density of states): 94 s on 16 vCPUs (AMD EPYC)."]}}